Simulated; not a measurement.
{"formula": "LuNbO4", "space_group": "C2/c", "property": "point defect", "of": {"defect": "Nb on Lu's site"}, "method": {"name": "HSE06 supercell at one k-point, with the atoms held where r²SCAN left them after a search in PBEsol, and corrected for its size", "program": "VASP 6.6.1, with our DFT code for the band gap and the permittivities, and pydefect 0.10.1 for the correction", "known_error": "This sort of defect wasn't checked systematically, but donors' levels deeper than 0.1 eV were 0.3 eV from measured ones on average, and anion vacancies' 0.5 eV."}, "notes": ["Charges from +2 to −2 were calculated, in a supercell of 60 atoms whose images lie 9.7 Å apart. There, at one mean-value k-point, away from Γ, VASP relaxed 17 defect structures with PBEsol, and then, with r²SCAN, the best at each charge that the defect held. A relaxation stops, often at its first step in the second functional, once it is predicted to gain under 4 meV more in the first or 8 meV in the second, and that gain is counted. One that runs out of steps may have up to 50 meV left. The size correction (after Kumagai and Oba) uses a static permittivity of 14 to 30 by axis.", "Where Nb has a partly filled d or f shell, its levels are less sure, since its structures and spins are r²SCAN's, and a hybrid too can misplace such a shell.", "Each charge's spin was chosen in PBEsol, at a k-point that splits degenerate levels, so a higher one may be the true one. Places off the site weren't searched at a charge of +2, and so small an ion may lie lower at one. Only the nearest neighbours are listed, so longer bonds may be left out.", "The remaining notes are on the crystal's structure and ground state.", "In a wide-gap oxide of Ti, V, Nb, Ta, Mo or W, the gap in r²SCAN is typically 0 to 15% below the measured edge of absorption, by our tests."], "caution": "Some of these results are doubtful; see the notes after them.", "values": {"host_band_gap_eV": 5.23, "stable_charges": [2, 1, 0, -1], "transition_levels": [{"charges": "+2/+1", "above_valence_band_eV": 3.08, "below_conduction_band_eV": 2.15}, {"charges": "+1/0", "above_valence_band_eV": 4.15, "below_conduction_band_eV": 1.08}, {"charges": "0/-1", "above_valence_band_eV": 4.99, "below_conduction_band_eV": 0.24}]}, "structure": {"cell": {"a": 7.014, "b": 10.833, "c": 5.054, "beta": 132.17}, "sites": [["Lu", "4e", 0, 0.1282, 0.25], ["Nb", "4e", 0, 0.6097, 0.25], ["O", "8f", 0.1651, 0.2881, 0.6631], ["O", "8f", 0.2499, 0.0324, 0.793]], "relaxed_in": "r²SCAN", "starting_structure": "a calculated one from the Materials Project"}, "ground_state": {"method": "r²SCAN", "program": "our DFT code", "energy_above_hull_meV_per_atom": 0, "magnetic_order": "none"}, "notes_on_the_results": {"notes": ["VASP then ran HSE06 on four of the defect's structures and on the perfect cell, with the atoms held. Those are the states that were stable in r²SCAN or might become so, and the hybrid hasn't tested any other charge. The valence-band top is the perfect cell's highest level, moved by r²SCAN's step from its k-point to the true top, and the gap of 5.2 eV is HSE06's by our DFT code.", "As the Fermi level rises through the gap, the defect's charge goes from +2 to +1, then 0, then −1. (+2/+1) lies 3.08 eV above the valence-band top and 2.15 eV below the conduction-band bottom. (+1/0) lies 4.15 eV above the valence-band top and 1.08 eV below the conduction-band bottom. (0/−1) lies 4.99 eV above the valence-band top and 0.24 eV below the conduction-band bottom.", "Counting from the valence-band top, the study from r²SCAN's energies, in the same gap, has (+2/+1) at 3.24 eV; (+1/0) at 4.07 eV; (0/−1) at 4.70 eV.", "At a charge of +2, it has 8 O at 2.05 to 2.27 Å, where Lu had 8 O at 2.27 to 2.37 Å. At a charge of +1, with one unpaired electron and 90% of the atoms' spin on one Nb, it has 8 O at 2.16 to 2.25 Å, where Lu had 8 O at 2.27 to 2.37 Å. At a charge of 0, with two unpaired electrons and 81% of the atoms' spin on one Nb, it has 8 O at 2.20 to 2.34 Å, where Lu had 8 O at 2.27 to 2.37 Å. At a charge of −1, with three unpaired electrons and 51% of the atoms' spin on one Nb, it has 8 O at 2.16 to 2.36 Å, where Lu had 8 O at 2.27 to 2.37 Å.", "At a charge of −1, HSE06 leaves a force of 1.3 eV/Å, net of any in the perfect cell, on an atom, so that state might gain up to some tenths of an eV by relaxing.", "In the study in r²SCAN, the last electron at a charge of −1 is bound hardly more deeply, if at all, than one that traps itself in the perfect crystal, which gains 0.65 eV with its self-interaction avoided. So it may belong or pass to the host, and that charge may not be stable. In such a compound of Nb, HSE06's gap may be too wide as well as too narrow, and the levels' depths err with it."]}, "run_times": {"this_property": ["Our DFT code, r²SCAN single point (12 atoms, 75 k-points): 7 s on 4 vCPUs (AMD EPYC).", "Our DFT code, HSE06 single point with band energies (12 atoms, 45 k-points, bands at 6 k-points): 54 s on 16 vCPUs (AMD EPYC).", "Our DFT code, r²SCAN single point with band energies (12 atoms, 128 k-points, bands at 4 k-points): 8 s on 4 vCPUs (AMD EPYC).", "Our DFT code, r²SCAN DFPT Γ-point phonons, permittivity and Born charges with their ground state (12 atoms, 75 k-points, further k-points of its own for the field's response): 22 s on 16 vCPUs (AMD EPYC).", "pydefect, finite-size charge corrections, 18 runs: 2 to 4 s each on 4 vCPUs, summing to 45 s.", "Its runs, timed or not, include those on the perfect crystal, and the semilocal search for the defect's structures."]}}